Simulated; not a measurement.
{"formula": "CdBeS2", "space_group": "P-4m2", "property": "relaxed structure and formation energy", "method": {"name": "r²SCAN", "program": "dft", "known_error": "On compounds other than oxides and halides in our tests, it missed measured formation enthalpies by 0.06 eV per atom and volumes by 1.6% on average. Its competing phases and elements may have used any of our builds. Put on one zero, their energies agreed within 0.13 meV per atom in nine of ten, but about one magnetic run in fifty ended in another state."}, "notes": ["A learned potential took the relaxation's first steps, and DFT finished it. No distortion of lower symmetry was looked for, except any that an order of spins or orbitals brings, so the crystal may be unstable against one.", "The hull is built from a list of measured and predicted phases of these elements, in the same method. Most of those were relaxed by a learned potential and then loosely by DFT, which in a few left the potential's cell as it was.", "The formation energy is relative to hcp Cd, hcp Be and orthorhombic S₈.", "Our list of phases has no other structure of this formula, so none was compared.", "The gap in r²SCAN is typically 20 to 30% too narrow, by our tests."], "values": {"formation_energy_eV_per_atom": -0.921, "energy_above_hull_meV_per_atom": 95, "cohesive_energy_eV_per_atom": 3.62, "band_gap_eV": 2.68, "gap_is_direct": true, "least_direct_gap_eV": 2.68, "density_g_per_cm3": 3.99, "volume_Å3_per_atom": 19.33, "magnetic_order": "none", "dimensions_of_bonding": 3, "is_polar": false, "nearest_neighbours_Å": {"Be–S": 2.16, "Cd–S": 2.51}, "neighbours": {"Cd": "4 S at 2.51 Å [CdS₄ tetrahedron, angles 95 to 117°]", "Be": "4 S at 2.16 Å [BeS₄ tetrahedron, angles 105 to 118°]", "S": "2 Be at 2.16 Å (118° apart) and 2 Cd at 2.51 Å"}, "shortest_distances_of_other_pairs_Å": {"Cd–Cd": 3.71, "Be–Be": 3.71, "Cd–Be": 3.84}, "lowest_mixture_of_other_formulas": [{"formula": "BeS", "space_group": "F-43m", "share_of_atoms": 0.5, "formation_energy_eV_per_atom": -1.222, "structure_is_from": "the Materials Project"}, {"formula": "CdS", "space_group": "P6_3mc", "share_of_atoms": 0.5, "formation_energy_eV_per_atom": -0.81, "structure_is_from": "the Materials Project"}], "energy_above_that_mixture_meV_per_atom": 95}, "structure": {"cell": {"a": 3.709, "c": 5.618}, "sites": [["Cd", "1a", 0, 0, 0], ["Be", "1c", 0.5, 0.5, 0.5], ["S", "2g", 0, 0.5, 0.3013]], "relaxed_in": "r²SCAN", "before_relaxation": {"source": "a calculated one from the Open Quantum Materials Database", "space_group": "P-4m2", "cell": {"a": 3.717, "c": 5.642}, "sites": [["Cd", "1a", 0, 0, 0], ["Be", "1c", 0.5, 0.5, 0.5], ["S", "2g", 0, 0.5, 0.3037]]}}, "notes_on_the_results": {"notes": ["Through its 4 S, Cd shares corners with 4 Cd (Cd–S–Cd 95°) and 8 Be. Through its 4 S, Be shares corners with 8 Cd and 4 Be (Be–S–Be 118°).", "The relaxed crystal is itself among the listed phases, one built by analogy.", "No moments survive from a start with parallel spins.", "The band gap is direct, at Γ."]}, "run_times": {"relaxation_and_ground_state": ["The learned potential PET-MAD, first guess at the structure, which DFT may not use (4 atoms): 13 s on 4 vCPUs (AMD EPYC).", "r²SCAN single point, 2 runs (4 atoms): 5 s (490 k-points) and 6 s (108 k-points, spin-polarised) on 4 vCPUs (AMD EPYC).", "r²SCAN relaxation (4 atoms, 108 k-points, 5 steps): 6 s on 4 vCPUs (AMD EPYC).", "r²SCAN single point with band energies, 2 runs (4 atoms, 108 k-points): 6 s (bands at 88 k-points) and 6 s (bands at 3 k-points) on 4 vCPUs (AMD EPYC).", "Together these used 2.8 vCPU-minutes."]}}